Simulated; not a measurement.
{"formula": "NaCaTmBr6", "space_group": "P-31c", "property": "relaxed structure and formation energy", "method": {"name": "r²SCAN+rVV10", "program": "our DFT code"}, "notes": ["A learned potential took the relaxation's first steps, and DFT finished it. No distortion of lower symmetry was looked for, except any that an order of spins or orbitals brings, so the crystal may be unstable against one.", "The hull is built from a list of measured and predicted phases of these elements, in the same method. Most of those were relaxed by a learned potential and then loosely by DFT, which in a few left the potential's cell as it was.", "Our list of phases has no other structure of this formula, so none was compared.", "Tm is calculated as trivalent, with its 4f electrons held in the core, so their moment and levels are left out. Its PAW file is pslibrary's, regenerated with an added f projector that was set by agreement with VASP.", "Holding 4f in the core leaves false steps in formation energy from one lanthanide to the next. The energy above the hull mostly cancels these steps. A frozen 4f shell overstates the lanthanides' contraction. In our r²SCAN tests against measured cells, insulators' volumes were typically 2% too large with Pr or Nd and 1 to 2% too small with Dy to Tm, against 0.5% too large with Y, La or Lu. Tm's empty 4f level may really lie below the conduction band, and narrow the gap.", "The gap in r²SCAN+rVV10 is usually too narrow, unless a real 4f level lies inside it."], "values": {"formation_energy_eV_per_atom": -2.112, "energy_above_hull_meV_per_atom": 0, "band_gap_eV": 4.72, "gap_is_direct": false, "least_direct_gap_eV": 4.83, "density_g_per_cm3": 4.19, "volume_Å3_per_atom": 31.33, "magnetic_order_without_4f_moments": "none", "dimensions_of_bonding": 3, "is_polar": false, "nearest_neighbours_Å": {"Tm–Br": 2.75, "Ca–Br": 2.87, "Na–Br": 2.97}, "neighbours": {"Na": "6 Br at 2.97 Å [NaBr₆ octahedron, angles 87 to 93°]", "Ca": "6 Br at 2.87 Å [CaBr₆ octahedron, angles 83 to 93°]", "Tm": "6 Br at 2.75 Å [TmBr₆ octahedron]", "Br": "1 Tm at 2.75 Å, 1 Ca at 2.87 Å and 1 Na at 2.97 Å"}, "lowest_mixture_of_other_formulas": [{"formula": "TmBr3", "space_group": "C2/m", "share_of_atoms": 0.444, "formation_energy_eV_per_atom": -2.126, "structure_is_by_analogy": true}, {"formula": "CaBr2", "space_group": "R-3m", "share_of_atoms": 0.333, "formation_energy_eV_per_atom": -2.298, "structure_is_from": "Alexandria"}, {"formula": "NaBr", "space_group": "Fm-3m", "share_of_atoms": 0.222, "formation_energy_eV_per_atom": -1.8, "structure_is_from": "the Materials Project"}], "energy_above_that_mixture_meV_per_atom": -1}, "structure": {"cell": {"a": 7.14, "c": 12.774}, "sites": [["Na", "2b", 0, 0, 0], ["Ca", "2c", "1/3", "2/3", 0.25], ["Tm", "2d", "2/3", "1/3", 0.25], ["Br", "12i", 0.0136, 0.3556, 0.6263]], "relaxed_in": "r²SCAN+rVV10", "before_relaxation": {"source": "a calculated one from the Alexandria database", "space_group": "P-31c", "cell": {"a": 7.285, "c": 13.278}, "sites": [["Na", "2b", 0, 0, 0], ["Ca", "2c", "1/3", "2/3", 0.25], ["Tm", "2d", "2/3", "1/3", 0.25], ["Br", "12i", 0.0143, 0.3604, 0.6302]]}}, "notes_on_the_results": {"notes": ["Through its 6 Br, Na shares corners with 6 Ca and 6 Tm. Through its 6 Br, Ca shares edges with 3 Tm, and corners with 6 Na. Through its 6 Br, Tm shares edges with 3 Ca, and corners with 6 Na.", "The formation energy is relative to bcc Na, fcc Ca, hcp Tm (taken without spin, though weak 5d moments would lower that metal by about 25 meV per atom in r²SCAN with 4f frozen) and solid Br₂.", "The CaBr₂ in the mixture lies 7 meV per atom below a measured form, which is in space group Pnnm (COD 4031227).", "No moments survive from a start with parallel spins.", "The band gap is indirect, from Γ to M. The least direct gap lies at M."], "on_the_method": {"known_error": "On compounds with a large volume per atom in our tests, it missed measured formation enthalpies by 0.06 eV per atom and volumes by 1.7% on average. Its competing phases and elements may have used any of our builds. Put on one zero, their energies agreed within 0.13 meV per atom in nine of ten, but about one magnetic run in fifty ended in another state."}}, "run_times": {"relaxation_and_ground_state": ["The learned potential PET-OMat, first guess at the structure, which DFT may not use (18 atoms): 13 s on 4 vCPUs (AMD EPYC).", "Our DFT code, r²SCAN+rVV10 single point (18 atoms, 32 k-points, spin-polarised): 15 s on 16 vCPUs (Intel Xeon).", "Our DFT code, r²SCAN+rVV10 single point (18 atoms, 75 k-points): 26 s on 4 vCPUs (Intel Xeon).", "Our DFT code, r²SCAN+rVV10 relaxation (18 atoms, 32 k-points, 6 steps): 12 s on 16 vCPUs (Intel Xeon).", "Our DFT code, r²SCAN+rVV10 single point with band energies, 2 runs (18 atoms, 32 k-points): 10 s (bands at 9 k-points) and 14 s (bands at 25 k-points) on 16 vCPUs (Intel Xeon).", "Together these used 16 vCPU-minutes."]}}